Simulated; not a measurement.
{"formula": "CaRhGe2", "space_group": "Immm", "property": "plasma frequency and Fermi velocity", "method": {"name": "r²SCAN", "program": "The DFT code and BoltzTraP2 26.3.1", "known_error": "In our tests on 28 metals, its plasma frequencies missed the measured ones by 13% in the median and were mostly too high, most of all in the magnets Fe and FeSn, at 1.7 and 2.6 times the measured."}, "notes": ["BoltzTraP2 interpolated the bands from 903 irreducible k-points. The sums over the Fermi surface are at 300 K, without spin–orbit coupling. The plasma frequency is Drude's, unscreened. All electrons are taken to have one mean free path λ, which isn't calculated. Correlations that make electrons heavier are left out."], "values": {"plasma_frequency_eV": 3.24, "rms_fermi_velocity_1e5_m_per_s": 3.92, "resistivity_times_mean_free_path_1e-16_ohm_m2": 20.3, "lowest_plasma_frequency_eV": 2.18, "highest_plasma_frequency_eV": 4.28, "resistivity_times_mean_free_path_along_best_axis_1e-16_ohm_m2": 13.7, "resistivity_times_mean_free_path_along_worst_axis_1e-16_ohm_m2": 33.4}, "structure": {"cell": {"a": 4.404, "b": 8.857, "c": 15.8}, "sites": [["Ca", "4g", 0, 0.2446, 0], ["Ca", "4i", 0, 0, 0.206], ["Rh", "8l", 0, 0.2506, 0.3507], ["Ge", "4i", 0, 0, 0.4186], ["Ge", "4j", 0.5, 0, 0.0778], ["Ge", "8l", 0, 0.3488, 0.1955]], "relaxed_in": "r²SCAN", "starting_structure": "a calculated one, made by putting other elements into a structure from the Materials Project or the Crystallography Open Database and relaxing it with the learned potential PET-OMat"}, "ground_state": {"method": "r²SCAN", "program": "dft", "energy_above_hull_meV_per_atom": 73, "magnetic_order": "none"}, "notes_on_the_results": {"notes": ["The plasma frequency is 4.28 eV along a, 2.92 along b and 2.18 along c, with a root mean square of 3.24. On their own k-mesh, these sums have 0.50 states per eV and atom at the Fermi level.", "The resistivity times λ is 13.7 × 10⁻¹⁶ Ω m² along a, 22.3 along b and 33.4 along c, with a harmonic mean of 20.3."]}, "run_times": {"this_property": ["r²SCAN single point with band energies, 7 runs (16 atoms, 135 k-points): from 31 s (bands at 60 k-points) to 93 s (bands at 903 k-points) on 16 vCPUs (Intel Xeon), summing to 6.8 min.", "BoltzTraP2, band interpolation and Boltzmann transport, 4 runs (16 atoms, 9 bands): from 5 s (60 irreducible k-points) to 13 s (903 irreducible k-points) on 4 vCPUs (AMD EPYC), summing to 30 s.", "Together these used 1.8 vCPU-hours."]}}